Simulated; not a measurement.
{"formula": "Zn2SnSe4", "space_group": "I-42m", "property": "band gap", "method": {"name": "HSE06, without phonons or spin–orbit coupling, but for the values that name the coupling", "program": "dft", "known_error": "In our tests on 150 semiconductors to which it gave 1 to 4 eV, HSE06 missed the measured gap by 0.3 eV on average, and was up to about 1 eV too narrow in ionic ones."}, "notes": ["The change that spin–orbit coupling makes to the gap is from HSE06 made self-consistent with it.", "In our tests on 16 gaps under 4 eV, HSE06 with the coupling was 0.2 eV narrower than measured on average, and it can be 1 eV narrower in an ionic crystal."], "values": {"band_gap_eV": 1.95, "gap_type": "direct", "valence_top_at": "Γ", "conduction_bottom_at": "Γ", "least_direct_gap_eV": 1.95, "band_gap_with_spin_orbit_eV": 1.83, "least_direct_gap_with_spin_orbit_eV": 1.83}, "structure": {"cell": {"a": 5.627, "c": 11.143}, "sites": [["Zn", "4d", 0, 0.5, 0.25], ["Sn", "2a", 0, 0, 0], ["Se", "8i", 0.229, 0.229, 0.378]], "relaxed_in": "r²SCAN+rVV10", "starting_structure": "a calculated one, made by putting other elements into a structure from the Materials Project or the Crystallography Open Database and relaxing it with the learned potential PET-OMat"}, "ground_state": {"method": "r²SCAN+rVV10", "program": "dft", "energy_above_hull_meV_per_atom": 25, "band_gap_eV": 1.43, "band_gap_with_spin_orbit_eV": 1.33, "magnetic_order": "none"}, "run_times": {"this_property": ["HSE06 single point with band energies (7 atoms, 5×5×5 k-mesh, bands at 3 k-points): 42 s on 16 vCPUs (AMD EPYC).", "HSE06 single point (7 atoms, 3×3×3 k-mesh): 13 s on 16 vCPUs (Intel Xeon).", "HSE06+SOC single point (7 atoms, 3×3×3 k-mesh): 35 s on 16 vCPUs (AMD EPYC).", "Together these used 24 vCPU-minutes."]}}